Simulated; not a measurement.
{"formula": "Pa2O2Se2S", "space_group": "R-3m", "property": "orbital make-up of the electronic states", "method": {"name": "r²SCAN+rVV10, with Löwdin's projections of the states", "program": "our DFT code", "known_error": "In our tests on 61 crystals, our DFT code and VASP agreed within 0.05 eV on a centre and 1 point on a share nine times in ten, but another choice of orbitals often changes a share by 10 to 60% of itself, and typically moves a centre by 0.1 eV, or by 0.3 for an early metal's d and 0.7 for a metal's p."}, "notes": ["Our DFT code projects the states on free atoms' orbitals, made orthogonal by Löwdin's method, and our own script averages over energy, so counts and shares are approximate.", "A shell's centre is the mean energy of the middle 80% of its filled states, over all its element's atoms, and its marks are the means around their 10% and 90% points. Its count includes its share of the bonds, so a formally empty shell has one too.", "What a shell has below the lowest energy that is counted, as in the 2s bands of N, O and F, is left out, so its count can be short.", "Energies are from the valence-band top, and states are counted down to −12 eV. A shell may have gaps between its marks, so its centre is a mean and needn't be a level. Weight in a distant band can pull a mark far out, and the centre too.", "In reality the 5f states of Pa are much changed by spin–orbit coupling and by correlation, which are left out, so their figures are only a rough guide.", "The shares of the highest filled and the lowest empty state are means over any states that are degenerate with them. Those within 0.3 eV can differ, since a flatter band nearby can outweigh that state.", "The rest of the states lies in shells that aren't named, such as most elements' outer s, or in no orbital, as between the atoms. Most metals' empty p shells aren't projected on, so their neighbours' counts and shares take in part of that weight.", "The d shell of Pa is wide enough to take in part of the neighbours' states, so its weight in the filled states can be too high.", "These states are calculated without spin–orbit coupling, which would split Se 4p.", "The remaining notes are on the crystal's structure and ground state.", "Few compounds of Pa have been made, so a missing competing phase is likelier than usual.", "With spin–orbit coupling a gap in r²SCAN+rVV10 is usually too narrow, so it needn't be nearer the real one than the gap without."], "caution": "The crystal's structure or ground state is in some doubt; see the notes after the results.", "structure": {"cell": {"a": 3.84, "c": 32.512}, "sites": [["Pa", "6c", 0, 0, 0.398], ["O", "6c", 0, 0, 0.2738], ["Se", "6c", 0, 0, 0.1212], ["S", "3a", 0, 0, 0]], "relaxed_in": "r²SCAN+rVV10", "starting_structure": "a calculated one from the Alexandria database"}, "values": {"filled_shells": {"Pa 6d": {"electrons_per_atom": 2.0, "centre_eV": -4.08, "lower_mark_eV": -8.3, "upper_mark_eV": -1.3}, "Pa 5f": {"electrons_per_atom": 1.6, "centre_eV": -2.38, "lower_mark_eV": -5.4, "upper_mark_eV": -0.8}, "O 2p": {"electrons_per_atom": 4.5, "centre_eV": -4.77, "lower_mark_eV": -6.0, "upper_mark_eV": -2.2}, "Se 4p": {"electrons_per_atom": 4.2, "centre_eV": -1.67, "lower_mark_eV": -3.3, "upper_mark_eV": -0.7}, "S 3p": {"electrons_per_atom": 4.5, "centre_eV": -2.58, "lower_mark_eV": -4.9, "upper_mark_eV": -1.1}}, "shares_within_0.3_eV_of_the_valence_band_top_percent": {"Se 4p": 49, "S 3p": 21, "Pa 5f": 16, "O 2p": 11, "Pa 6d": 2, "the rest": 2}, "shares_within_0.3_eV_of_the_conduction_band_bottom_percent": {"Pa 5f": 80, "Pa 6d": 9, "Se 4p": 7, "O 2p": 1, "S 3p": 1, "the rest": 2}, "shares_of_the_highest_filled_state_percent": {"Se 4p": 43, "S 3p": 25, "Pa 5f": 21, "O 2p": 9, "Pa 6d": 1, "the rest": 2}, "shares_of_the_lowest_empty_state_percent": {"Pa 5f": 60, "Pa 6d": 23, "Se 4p": 10, "O 2p": 3, "the rest": 4}}, "ground_state": {"method": "r²SCAN+rVV10", "program": "our DFT code", "energy_above_hull_meV_per_atom": 9, "magnetic_order": "none"}, "notes_on_the_results": {"notes": ["The remaining notes are on the crystal's structure and ground state.", "At its size, the gap in r²SCAN+rVV10 is typically 20 to 40% too narrow, by our tests, and can be under half the real one."]}, "run_times": {"this_property": ["Our DFT code, r²SCAN+rVV10 single point with density of states (7 atoms, 9×9×9 k-mesh, 17×17×17 k-mesh for the density of states): 19 s on 16 vCPUs (AMD EPYC)."]}}